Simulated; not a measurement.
{"formula": "La5BiSb4", "space_group": "R-3m", "property": "relaxed structure and formation energy", "method": {"name": "r²SCAN+rVV10", "program": "dft", "known_error": "On compounds with a large volume per atom in our tests, it missed measured formation enthalpies by 0.06 eV per atom and volumes by 1.7% on average. Its competing phases and elements may have used one too. Put on one zero, their energies agreed within 0.13 meV per atom in nine of ten, but about one magnetic run in fifty ended in another state."}, "notes": ["A learned potential took the relaxation's first steps, and DFT finished it. No distortion of lower symmetry was looked for, except any that an order of spins or orbitals brings, so the crystal may be unstable against one.", "The values with spin–orbit coupling rest on a further run, with no atom moved. All the others leave it out.", "The hull is built from a list of measured and predicted phases of these elements, in the same method. Most of those were relaxed by a learned potential and then loosely by DFT, which in a few left the potential's cell as it was.", "Without spin–orbit coupling, which lowers free atoms of Tl, Pb, Bi and Po, the cohesive energy is too high.", "The states at the Fermi level are averaged over about 0.1 eV.", "A label such as La1 counts that element's sites, in the structure's order.", "The formation energy is relative to double hcp La, rhombohedral Bi and rhombohedral Sb.", "Our list of phases has no other structure of this formula, so none was compared."], "values": {"formation_energy_eV_per_atom": -1.476, "energy_above_hull_meV_per_atom": 0, "cohesive_energy_eV_per_atom": 4.96, "band_gap_eV": 0.0, "states_at_fermi_level_per_eV_per_atom": 0.08, "unenhanced_sommerfeld_coefficient_mJ_per_K2_per_mol_of_atoms": 0.18, "density_g_per_cm3": 6.57, "volume_Å3_per_atom": 35.14, "magnetic_order": "none", "formation_energy_with_spin_orbit_eV_per_atom": -1.48, "band_gap_with_spin_orbit_eV": 0.0, "states_at_fermi_level_with_spin_orbit_per_eV_per_atom": 0.13, "dimensions_of_bonding": 3, "is_polar": false, "nearest_neighbours_Å": {"La–Sb": 3.27, "La–Bi": 3.3}, "neighbours": {"La1": "6 Sb at 3.27 Å [octahedron]", "La2": "3 Sb at 3.27 Å and 3 Bi at 3.30 Å", "La3": "6 Sb at 3.27 Å [octahedron]", "Bi": "6 La at 3.30 Å [octahedron]", "Sb1": "6 La at 3.27 Å [octahedron]", "Sb2": "6 La at 3.27 Å [octahedron]"}, "lowest_mixture_of_other_formulas": [{"formula": "LaSb", "space_group": "Fm-3m", "share_of_atoms": 0.8, "formation_energy_eV_per_atom": -1.52, "structure_is_from": "the Materials Project"}, {"formula": "LaBi", "space_group": "Fm-3m", "share_of_atoms": 0.2, "formation_energy_eV_per_atom": -1.305, "structure_is_from": "the Materials Project"}], "energy_above_that_mixture_meV_per_atom": 0}, "structure": {"cell": {"a": 4.631, "c": 56.744}, "sites": [["La", "3a", 0, 0, 0], ["La", "6c", 0, 0, 0.2009], ["La", "6c", 0, 0, 0.3996], ["Bi", "3b", 0, 0, 0.5], ["Sb", "6c", 0, 0, 0.0995], ["Sb", "6c", 0, 0, 0.3002]], "relaxed_in": "r²SCAN+rVV10", "before_relaxation": {"source": "a guess, made by putting other elements into another crystal's structure, and relaxing or resizing it with learned potentials", "space_group": "R-3m", "cell": {"a": 4.648, "c": 56.912}, "sites": [["La", "3a", 0, 0, 0], ["La", "6c", 0, 0, 0.2012], ["La", "6c", 0, 0, 0.3995], ["Bi", "3b", 0, 0, 0.5], ["Sb", "6c", 0, 0, 0.0994], ["Sb", "6c", 0, 0, 0.3002]]}}, "notes_on_the_results": {"notes": ["The relaxed crystal is itself among the listed phases, one built by analogy with a form of Ce₅BiSb₄.", "No lower state came from starting with parallel spins.", "It has no gap, as the valence and conduction bands overlap, by at least 0.23 eV.", "With spin–orbit coupling it has no gap, as the valence and conduction bands overlap by at least 0.50 eV. Without it there is none, as they overlap by at least 0.23 eV. The two overlaps come from different k-points, so a change in them needn't all be the coupling's."]}, "run_times": {"relaxation_and_ground_state": ["The learned potential PET-MAD, first guess at the structure, which DFT may not use (10 atoms): 9 s on 4 vCPUs (AMD EPYC).", "r²SCAN+rVV10 single point, 2 runs (10 atoms): 10 s (121 k-points, light settings) and 11 s (25 k-points, spin-polarised) on 4 vCPUs (AMD EPYC).", "r²SCAN+rVV10 single point, 2 runs (10 atoms, 121 k-points, spin-polarised, light settings): 8 to 9 s each on 16 vCPUs (AMD EPYC).", "r²SCAN+rVV10 relaxation, 2 runs (10 atoms): 10 s (289 k-points, 3 steps) and 13 s (128 k-points, 5 steps) on 16 vCPUs (AMD EPYC).", "r²SCAN+rVV10 single point with band energies, 3 runs (10 atoms, 169 k-points): from 11 s (bands at 32 k-points) to 28 s (bands at 254 k-points) on 16 vCPUs (AMD EPYC), summing to 57 s.", "r²SCAN+rVV10 single point with band energies (10 atoms, 169 k-points, bands at 12 k-points): 13 s on 4 vCPUs (AMD EPYC).", "r²SCAN+rVV10 single point with density of states (10 atoms, 64 k-points, 512-point k-mesh for the density of states): 9 s on 16 vCPUs (AMD EPYC).", "r²SCAN+rVV10+SOC single point with density of states (10 atoms, 64 k-points, 512-point k-mesh for the density of states): 30 s on 16 vCPUs (AMD EPYC).", "r²SCAN+rVV10+SOC single point with band energies (10 atoms, 64 k-points, bands at 9 k-points): 20 s on 16 vCPUs (AMD EPYC).", "Together these used 44 vCPU-minutes."]}}